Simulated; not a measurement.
{"formula": "NbRuRhGe", "space_group": "I-4m2", "property": "Bader charges", "method": {"name": "r²SCAN, with Bader's analysis of the density", "program": "our DFT code", "known_error": "In our tests on over 100 crystals, our DFT code's and VASP's mean charges of an element differed by 0.01 e in the median, and by about 0.3 e at most, in perchlorates, where our DFT code's match a calculation with all the electrons."}, "notes": ["A Bader charge is not an oxidation state: in a salt it's usually smaller, and in an alloy it also counts how the atoms share the space.", "Our own script averages the atoms' charges, and gives any maximum of the density on a bond between two like atoms of a non-metal or metalloid to those atoms.", "Electrons between the atoms, as in an electride, count as an atom's unless the density has a maximum there."], "values": {"mean_charges_e": {"Nb": 1.35, "Ru": -0.59, "Rh": -0.68, "Ge": -0.07}, "mean_basin_volumes_Å3": {"Nb": 12.4, "Ru": 16.3, "Rh": 16.1, "Ge": 14.2}}, "structure": {"cell": {"a": 4.012, "c": 7.319}, "sites": [["Nb", "2a", 0, 0, 0], ["Ru", "2c", 0, 0.5, 0.25], ["Rh", "2d", 0, 0.5, 0.75], ["Ge", "2b", 0, 0, 0.5]], "relaxed_in": "r²SCAN", "starting_structure": "a calculated one from the Alexandria database"}, "ground_state": {"method": "r²SCAN", "program": "our DFT code", "energy_above_hull_meV_per_atom": 53, "magnetic_order": "none"}, "run_times": {"this_property": ["Our DFT code, r²SCAN single point with Bader charges (4 atoms, 3,456 k-points): 39 s on 4 vCPUs (AMD EPYC)."]}}